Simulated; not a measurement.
{"material": "amorphous In₇₃Zn₂₇ oxide", "nominal_atomic_percent": {"In": 30.87, "O": 57.72, "Zn": 11.42}, "how_its_cells_were_made": "The learned potential PET-MAD-S 1.6 cooled 6 melts of about 97 atoms (starting temperature 3100 to 3300 K) at 69 to 210 K/ps, with its pressure corrected to DFT's, to 45% of their starting temperature, and then to 300 K in a few ps. VASP, in r²SCAN+rVV10 without spin, then relaxed each glass's atoms and volume at 0 K. Springs kept the hot anions from pairing. So fast a quench leaves more disorder than a real glass has, and the composition may really crystallise or unmix.", "cell": "Number 5 of 6. One cell's values scatter about the glass's.", "atoms_in_the_cell": {"In": 30, "O": 56, "Zn": 11}, "structure": {"method": "A learned potential's quench, last relaxed in r²SCAN+rVV10 by our DFT code.", "cubic_cell_side_angstrom": 10.753, "positions_angstrom": {"In": [[1.34, 2.93, 9.62], [0.53, 5.24, 1.1], [2.38, 10.63, 10.26], [9.74, 8.63, 5.91], [8.44, 5.57, 6.27], [2.69, 8.97, 7.0], [5.86, 3.13, 1.42], [4.35, 10.65, 4.45], [1.38, 4.57, 6.6], [2.54, 6.9, 4.04], [10.31, 1.36, 1.42], [5.99, 5.39, 8.99], [7.85, 8.12, 8.46], [5.05, 8.34, 10.19], [3.59, 3.32, 4.12], [7.96, 0.92, 4.08], [3.11, 1.41, 6.86], [0.45, 3.58, 3.89], [2.88, 6.16, 9.16], [5.48, 10.61, 1.62], [6.6, 0.19, 7.46], [9.87, 8.65, 0.45], [8.44, 3.82, 2.81], [9.27, 2.55, 7.02], [0.61, 0.42, 4.6], [1.9, 9.08, 2.19], [6.15, 5.62, 3.91], [8.26, 3.15, 9.74], [10.7, 10.62, 8.32], [6.06, 3.13, 6.3]], "O": [[4.54, 1.89, 5.33], [9.0, 7.06, 4.88], [10.52, 0.98, 6.56], [6.92, 5.12, 1.97], [6.22, 3.67, 10.17], [5.04, 9.86, 6.34], [2.04, 4.9, 4.63], [4.49, 6.28, 10.58], [6.46, 9.68, 9.22], [8.84, 7.77, 2.06], [10.07, 6.49, 10.7], [3.52, 8.13, 8.76], [6.41, 6.69, 7.08], [3.13, 1.89, 10.49], [1.94, 6.6, 1.94], [3.29, 7.32, 5.91], [9.7, 2.07, 3.54], [7.07, 6.88, 9.93], [10.19, 4.11, 5.88], [1.12, 0.3, 2.51], [7.51, 4.05, 7.68], [4.23, 4.94, 8.04], [10.13, 3.72, 8.83], [9.37, 10.08, 4.33], [9.26, 6.83, 7.65], [0.83, 8.19, 3.89], [9.03, 3.05, 0.88], [1.81, 2.28, 4.74], [5.14, 1.74, 7.85], [1.02, 3.08, 1.77], [7.58, 4.39, 4.79], [7.53, 1.61, 6.03], [6.18, 1.25, 0.29], [1.12, 9.1, 0.28], [3.58, 8.94, 3.39], [2.06, 2.97, 7.67], [0.55, 9.01, 7.12], [3.84, 9.7, 0.6], [6.45, 10.31, 3.52], [2.29, 0.0, 8.23], [2.47, 10.56, 5.52], [6.19, 8.54, 1.26], [6.45, 7.66, 4.16], [9.29, 9.41, 9.35], [8.27, 1.3, 8.7], [3.95, 3.72, 2.07], [8.93, 10.57, 1.12], [0.46, 1.07, 10.1], [4.35, 6.24, 3.08], [1.26, 6.09, 7.91], [4.9, 4.56, 5.29], [1.95, 4.74, 10.42], [7.83, 9.31, 6.7], [4.09, 1.08, 2.68], [10.13, 5.1, 2.88], [6.88, 2.42, 3.04]], "Zn": [[2.7, 2.03, 1.71], [7.85, 0.05, 10.27], [10.36, 5.89, 8.91], [4.54, 6.09, 6.53], [5.1, 7.99, 2.73], [4.93, 2.05, 9.7], [6.18, 8.34, 5.94], [10.15, 7.0, 3.35], [7.45, 6.8, 1.07], [7.89, 8.82, 3.39], [3.58, 5.57, 1.38]]}}, "density": {"method": "The volume that VASP's r²SCAN+rVV10 gave after the learned potential's quench.", "known_error": "It was 4% from the measured density (root mean square) in 45 oxide glasses and dense films.", "g_per_cm3": 6.76}, "thermal_conductivity": {"method": "Calculated by the harmonic theory of Allen and Feldman, in r²SCAN+rVV10 without spin, by our plane-wave PAW DFT code. That relaxed the cell's atoms again at its volume, to 0.003 eV/Å, and found its force constants by perturbation theory, at 500 eV and Γ. They were interpolated to 4×4×4 wavevectors, with the long-ranged forces of the Born charges. A mode's diffusivity sums its couplings to the others by the heat flux, and we gave that sum's delta function a Gaussian's standard deviation of 0.97 meV, which is four spacings of the lower half of the modes. The modes have Bose–Einstein statistics, and the structure is frozen at every temperature. Anharmonicity, the long free paths of sound waves, any electrons' heat and a film's interfaces are left out.", "known_error": "It usually reads low, and it failed its check on films. For about 55 bulk oxide glasses at room temperature, it gave a median 0.8 of the measured value, and 0.65 to 1.1 for eight in ten. About a quarter of those were measured as diffusivities, which we multiplied by our own heat capacities. For 19 oxide and nitride films the median was 0.8 too, but that range was 0.5 to 1.6, and it predicted the changes between one laboratory's films no better than assuming none. In–Zn and In–Ga–Zn oxides read 0.45 to 0.75, and no oxide of Hf or Zr could be checked. Other temperatures are nearly unchecked, and the cold values can be much lower still, as Si₃N₄'s was at 100 K.", "at_300_k_w_per_m_k": 0.801, "along_x_y_and_z_at_300_k_w_per_m_k": [0.756, 0.789, 0.858], "by_temperature_w_per_m_k": {"100 K": 0.478, "150 K": 0.61, "200 K": 0.7, "250 K": 0.76, "300 K": 0.801, "400 K": 0.85, "500 K": 0.876, "600 K": 0.891}}, "dielectric_response": {"method": "Perturbation theory in r²SCAN+rVV10 by our DFT code, on a shifted 2×2×2 mesh, with the ions' part from the harmonic modes at Γ. One soft mode can dominate that part in a cell.", "known_error": "These weren't themselves checked against measurements. In 356 oxide cells both constants were a median 2% above those of a method in VASP, whose static constant erred by about 25% against measured oxides. That one was 1.6 to 1.8 times too high for five of nine films with much La or Zr, and only 0.4 to 0.6 of the four highest measured constants, those of Nb₂O₅, SrTa₂O₆, LaLuO₃ and a bismuth borate.", "electronic_dielectric_constant": 4.64, "static_dielectric_constant": 19.1, "mean_born_charges_e": {"In": 3.25, "O": -2.17, "Zn": 2.17}}, "notes_on_the_results": {"remarks": ["2 of the 6 melts showed Bragg peaks at first, and ended amorphous only when cooled again, faster."]}, "run_times": ["r²SCAN+rVV10 relaxation, perturbation theory with a field and Allen–Feldman sums in our DFT code (97 atoms): 801 s on 16 vCPUs (AMD EPYC)."]}